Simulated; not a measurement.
{"formula": "RbAuGa2Br8", "space_group": "P-3", "property": "spin–orbit splittings at the band edges", "method": {"name": "r²SCAN with spin–orbit coupling", "program": "dft", "known_error": "In our tests on 11 semiconductors with no atom heavier than tellurium, r²SCAN's split-off energies were typically 5% under the measured ones (in Carrier and Wei, arXiv:cond-mat/0403409), while its gaps are usually too narrow, and its spin splittings have had only one test against measurement (Sakano et al., arXiv:1205.3005)."}, "notes": ["The bands, and so the gap, were made self-consistent with spin–orbit coupling, with no atom moved.", "The crystal has an inversion, which with time reversal keeps every level twofold, so no band's spins are split.", "The remaining notes are on the crystal's structure and ground state.", "In our tests on compounds of Rh, Ir, Pd, Pt or Au with oxygen or a halogen, the gap in r²SCAN+rVV10 was typically 30 to 50% narrower than HSE06's, which may itself be too wide.", "With spin–orbit coupling a gap in r²SCAN+rVV10 is usually too narrow, so it needn't be nearer the real one than the gap without."], "values": {"r²SCAN_gap_without_the_coupling_eV": 1.82, "r²SCAN_gap_with_the_coupling_eV": 1.69, "valence_top_at": "M", "conduction_bottom_at": "Γ", "valence_spin_splitting_meV": 0, "valence_spin_splitting_coefficient_α_eV_Å": 0, "conduction_spin_splitting_meV": 0, "conduction_spin_splitting_coefficient_α_eV_Å": 0}, "structure": {"cell": {"a": 6.678, "c": 9.615}, "sites": [["Rb", "1a", 0, 0, 0], ["Au", "1b", 0, 0, 0.5], ["Ga", "2d", "1/3", "2/3", 0.2474], ["Br", "2d", "1/3", "2/3", 0.0045], ["Br", "6g", -0.0049, 0.336, 0.3221]], "relaxed_in": "r²SCAN+rVV10", "starting_structure": "a calculated one from the Alexandria database"}, "ground_state": {"method": "r²SCAN+rVV10", "program": "dft", "energy_above_hull_meV_per_atom": 50, "magnetic_order": "none"}, "notes_on_the_results": {"notes": ["Without the coupling, neither edge is a threefold level that lies clear of the other bands, so no split-off energy is given."]}, "run_times": {"this_property": ["r²SCAN single point, 2 runs (12 atoms): 5 s (24 k-points) and 7 s (150 k-points) on 4 vCPUs (AMD EPYC).", "r²SCAN single point with band energies, 2 runs (12 atoms, 24 k-points): 5 s (bands at 10 k-points) and 7 s (bands at 31 k-points) on 4 vCPUs (AMD EPYC).", "r²SCAN+SOC single point with band energies (12 atoms, 24 k-points, with a search for the band edges over many further k-points): 21 s on 16 vCPUs (Intel Xeon).", "Together these used 7.2 vCPU-minutes."]}}